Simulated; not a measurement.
{"material": "amorphous SiO₂/largely crystalline HfO₂ with an oxide layer of 50% Cs and 50% Tl", "family": "dipole layers between amorphous silica and largely crystalline hafnia", "design": {"dopant": "Tl", "codopant": "Cs", "share": 50}, "added_cations_1e14_per_cm2": {"Cs": 3.63, "Tl": 3.63}, "method": "Learned potentials made this structure. NEP89 quenched the two films, and PET-MAD relaxed them, and then, with every mass set to 25 u, melted the middle of the stack at 5000 K, held it at 3200 K for 4.5 ps, cooled it to 1400 K in 9 ps and then to 100 K, and relaxed it. r²SCAN at 500 eV (PAW, Γ point, dipole correction) then relaxed it for up to 12 steps, towards 0.12 eV/Å. Atoms tagged 0 stayed where the potentials put them, and those tagged 2 moved as one body. The undoped stacks' and crystalline oxides' values were calculated beforehand in the DFT code, with the same PAW files. A threshold shift is the vacuum step of a blank, which is the same stack with a layer of HfO₂, less this stack's.", "check_against_measurements": "This method missed its check: for six elements, differences between mean shifts were 0.32 V off, where 0.25 was allowed and predicting no change gives 0.44. That supports a large change's direction, and not its size. The other quantities are unchecked. No measured shift was compared for Cs. No measured shift was compared for Tl.", "limits": "There is no silicon channel, gate metal or fixed charge, and the layer was put at the interface by hand. The potentials have no explicit long-range electrostatics. PET-MAD's energies favour large dipoles more than r²SCAN's do, so it probably exaggerates differences between layers. The slab's free faces can set its gap. The melt's height is fixed by an assumed volume for each oxide, which the added thickness mostly repeats.", "note": "This is one small glass. Its step scatters from glass to glass by 0.6 to 1.2 V, depending on the layer, so only the mean of many is a prediction. A state's shares are as the DFT code divides it among the atoms, and another division would give other shares.", "zero_of_the_shifts": "The blank only adds HfO₂ to HfO₂, which should shift nothing, yet its vacuum step lies 0.26 ± 0.05 V from that of the stack with no layer, for an unknown cause. So the zero of these shifts is unsure by about that much, and those from the blank were mostly more negative than the measured ones.", "threshold_shift_of_all_cells_V": {"mean": -1.722, "standard_error": 0.103, "cells": 122, "mean_from_the_stack_with_no_layer": -1.457}, "r2SCAN": {"vacuum_step_hafnia_less_silica_eV": -2.026, "slab_gap_eV": 3.215, "highest_filled_state_shares": {"O": 0.92, "Si": 0.06, "Hf": 0.0, "Cs": 0.02, "Tl": 0.0}, "lowest_empty_state_shares": {"O": 0.34, "Si": 0.0, "Hf": 0.27, "Cs": 0.05, "Tl": 0.33}, "threshold_shift_V": 0.381, "largest_force_left_eV_per_angstrom": 0.042, "dopants": {"Cs": {"effective_coordination_number": 4.02, "oxygen_bond_angstrom": 3.025, "share_of_its_oxygens_on_Si": 0.53, "share_of_its_oxygens_on_Hf": 0.47}, "Tl": {"effective_coordination_number": 2.74, "oxygen_bond_angstrom": 2.525, "share_of_its_oxygens_on_Si": 0.0, "share_of_its_oxygens_on_Hf": 1.0}}, "Si_O_Si_bridges": 48, "oxygens_on_one_Si": 1, "O_O_bonds": 0}, "structure_from_the_learned_potentials": {"cell_angstrom": [10.5, 10.5, 30.0], "elements": "O Si Si O O Si Si O O Si O O Si O O O O O Si O O O O O O O O O Si O O Si O O O Si Si O O O Si O O O Si O O Si O O Si Si Si O Si O O O O Si O O Si Si Si O Si Si O O O O O O Hf O Hf Hf O O O O Hf Hf O Hf O O O O O O Hf Hf O O Hf Hf O O Hf O O Hf Hf O O O O Hf Hf O O Hf O O Hf O O O O O Hf O O Hf O Hf O Hf O O O O Hf O O O Hf O O O O Hf Cs Cs O O O Cs Tl O Tl Cs Tl Tl", "tags": "011101000001011010001111010101010000000011110111101000111001010111011001112211222121221112221211221122122221111211211122121212111222221211221121111111111111", "positions_angstrom": [[0.079, 10.281, 7.752], [7.272, 2.47, 11.739], [7.39, 5.309, 10.967], [9.126, 4.93, 10.921], [1.404, 2.57, 7.548], [6.524, 3.124, 9.173], [5.028, 10.358, 7.117], [2.867, 2.865, 5.438], [10.083, 4.404, 7.772], [9.795, 4.608, 6.161], [2.537, 8.238, 8.521], [7.589, 2.338, 10.144], [1.362, 2.436, 5.927], [9.074, 8.682, 11.79], [4.382, 0.085, 11.002], [9.0, 10.304, 5.593], [7.789, 6.873, 10.411], [5.268, 10.115, 8.696], [1.043, 3.939, 8.348], [8.203, 4.44, 5.809], [8.664, 9.141, 9.233], [5.88, 5.988, 11.66], [0.011, 2.774, 12.01], [0.661, 9.061, 10.161], [4.459, 1.349, 6.813], [0.242, 0.058, 12.349], [0.972, 0.906, 5.537], [4.585, 7.985, 10.332], [0.024, 10.211, 6.115], [0.915, 5.198, 12.255], [4.045, 9.175, 6.584], [4.535, 1.747, 11.053], [6.815, 3.069, 7.592], [0.403, 8.743, 5.594], [2.076, 5.134, 7.953], [9.358, 0.05, 8.805], [3.682, 5.298, 8.175], [0.218, 3.483, 5.4], [10.279, 6.094, 5.711], [7.656, 1.917, 5.474], [4.531, 6.461, 10.93], [1.054, 7.925, 12.495], [7.283, 4.029, 12.165], [0.898, 3.828, 9.927], [0.621, 7.326, 6.334], [4.024, 5.471, 9.745], [5.837, 1.835, 12.147], [5.204, 9.476, 10.187], [6.69, 9.312, 10.873], [2.228, 7.192, 6.123], [0.156, 9.054, 11.704], [4.264, 2.882, 6.284], [7.805, 0.562, 6.338], [8.265, 0.832, 7.883], [9.908, 1.313, 11.664], [5.141, 2.397, 9.647], [6.733, 4.668, 9.601], [6.435, 10.212, 6.334], [4.238, 3.925, 7.542], [1.675, 6.555, 11.775], [4.31, 6.599, 7.422], [1.305, 6.638, 10.207], [3.308, 7.849, 7.132], [0.021, 4.23, 11.226], [1.126, 7.857, 9.161], [9.826, 0.928, 10.09], [7.058, 3.302, 6.022], [8.021, 8.43, 10.537], [3.273, 6.472, 12.04], [5.545, 3.432, 5.405], [0.199, 7.421, 7.918], [8.421, 1.445, 12.372], [9.647, 7.326, 21.057], [2.143, 2.376, 19.636], [4.211, 3.802, 23.074], [0.329, 3.804, 24.549], [5.595, 8.997, 20.478], [3.15, 7.116, 19.038], [5.627, 5.556, 22.591], [3.097, 5.551, 22.786], [2.771, 0.3, 24.597], [9.565, 0.33, 20.97], [6.875, 2.051, 24.175], [0.27, 5.74, 20.393], [8.348, 5.552, 22.787], [6.876, 9.05, 24.175], [9.515, 9.086, 18.78], [7.739, 0.302, 16.852], [4.624, 5.557, 18.834], [8.02, 7.3, 24.598], [5.58, 3.804, 24.546], [5.624, 2.054, 22.589], [3.437, 3.836, 19.017], [1.626, 9.049, 24.176], [9.476, 5.766, 18.918], [2.657, 3.615, 17.179], [1.626, 5.55, 24.177], [4.212, 7.302, 23.076], [0.621, 1.799, 15.455], [4.712, 2.067, 18.885], [1.626, 2.051, 24.175], [0.33, 0.304, 24.548], [2.086, 5.226, 19.599], [9.463, 3.802, 23.075], [9.462, 7.303, 23.075], [0.329, 7.306, 24.551], [0.375, 2.055, 22.591], [10.143, 3.617, 17.435], [2.42, 0.607, 17.503], [0.105, 9.033, 20.431], [5.816, 5.658, 20.495], [3.098, 9.05, 22.787], [7.663, 2.146, 19.126], [8.52, 3.968, 18.605], [8.021, 0.3, 24.597], [7.056, 4.135, 20.313], [8.438, 0.308, 18.619], [2.733, 7.074, 17.191], [2.77, 7.298, 24.599], [3.097, 2.053, 22.785], [6.721, 7.388, 19.945], [8.347, 9.052, 22.786], [3.216, 0.46, 19.27], [2.772, 3.801, 24.6], [1.414, 7.594, 19.923], [9.461, 0.302, 23.073], [4.538, 0.406, 20.968], [6.035, 2.135, 20.403], [1.604, 10.49, 20.368], [4.211, 0.302, 23.074], [5.579, 0.306, 24.547], [0.377, 5.556, 22.592], [8.348, 2.053, 22.785], [5.579, 7.305, 24.55], [1.134, 2.207, 17.229], [0.376, 9.055, 22.591], [10.252, 1.355, 18.63], [6.832, 10.455, 19.911], [6.876, 5.55, 24.176], [5.626, 9.055, 22.592], [4.35, 7.238, 20.98], [10.05, 3.741, 20.737], [8.022, 3.8, 24.599], [0.4, 1.838, 20.482], [2.658, 3.272, 13.88], [5.111, 5.661, 15.773], [3.22, 2.401, 11.529], [7.285, 4.335, 17.226], [4.542, 3.773, 20.9], [1.247, 9.349, 15.536], [6.134, 2.101, 16.566], [4.091, 9.055, 19.067], [0.89, 5.679, 16.486], [6.926, 9.946, 13.945], [8.018, 7.392, 17.739], [9.165, 3.116, 15.042]]}, "structure_after_r2SCAN": {"cell_angstrom": [10.5, 10.5, 30.0], "elements": "O Si Si O O Si Si O O Si O O Si O O O O O Si O O O O O O O O O Si O O Si O O O Si Si O O O Si O O O Si O O Si O O Si Si Si O Si O O O O Si O O Si Si Si O Si Si O O O O O O Hf O Hf Hf O O O O Hf Hf O Hf O O O O O O Hf Hf O O Hf Hf O O Hf O O Hf Hf O O O O Hf Hf O O Hf O O Hf O O O O O Hf O O Hf O Hf O Hf O O O O Hf O O O Hf O O O O Hf Cs Cs O O O Cs Tl O Tl Cs Tl Tl", "tags": "011101000001011010001111010101010000000011110111101000111001010111011001112211222121221112221211221122122221111211211122121212111222221211221121111111111111", "positions_angstrom": [[0.079, 10.281, 7.752], [7.273, 2.474, 11.721], [7.388, 5.319, 10.953], [9.123, 4.943, 10.909], [1.404, 2.57, 7.548], [6.508, 3.134, 9.17], [5.028, 10.358, 7.117], [2.867, 2.865, 5.438], [10.083, 4.404, 7.772], [9.795, 4.608, 6.161], [2.537, 8.238, 8.521], [7.577, 2.341, 10.129], [1.362, 2.436, 5.927], [9.077, 8.708, 11.794], [4.39, 0.087, 11.016], [9.0, 10.304, 5.593], [7.777, 6.893, 10.441], [5.268, 10.115, 8.696], [1.043, 3.939, 8.348], [8.203, 4.44, 5.809], [8.667, 9.14, 9.235], [5.866, 5.983, 11.654], [-0.012, 2.794, 12.002], [0.662, 9.074, 10.154], [4.459, 1.349, 6.813], [0.25, 0.079, 12.346], [0.972, 0.906, 5.537], [4.587, 7.997, 10.342], [0.024, 10.211, 6.115], [0.898, 5.22, 12.249], [4.045, 9.175, 6.584], [4.529, 1.747, 11.068], [6.815, 3.069, 7.592], [0.403, 8.743, 5.594], [2.076, 5.134, 7.953], [9.358, 0.05, 8.805], [3.682, 5.298, 8.175], [0.218, 3.483, 5.4], [10.279, 6.094, 5.711], [7.656, 1.917, 5.474], [4.523, 6.469, 10.924], [1.054, 7.946, 12.492], [7.282, 4.033, 12.14], [0.903, 3.83, 9.929], [0.621, 7.326, 6.334], [4.014, 5.476, 9.746], [5.842, 1.842, 12.146], [5.209, 9.486, 10.189], [6.694, 9.334, 10.88], [2.228, 7.192, 6.123], [0.159, 9.074, 11.696], [4.264, 2.882, 6.284], [7.805, 0.562, 6.338], [8.265, 0.832, 7.883], [9.907, 1.328, 11.657], [5.124, 2.417, 9.664], [6.731, 4.68, 9.584], [6.435, 10.212, 6.334], [4.238, 3.925, 7.542], [1.661, 6.573, 11.768], [4.31, 6.599, 7.422], [1.302, 6.648, 10.202], [3.308, 7.849, 7.132], [0.015, 4.242, 11.216], [1.124, 7.867, 9.156], [9.822, 0.934, 10.087], [7.058, 3.302, 6.022], [8.02, 8.447, 10.547], [3.263, 6.488, 12.04], [5.545, 3.432, 5.405], [0.199, 7.421, 7.918], [8.414, 1.442, 12.36], [9.434, 7.899, 20.936], [1.928, 2.954, 19.533], [4.007, 4.375, 22.955], [0.125, 4.378, 24.43], [5.367, 9.566, 20.351], [2.919, 7.687, 18.911], [5.422, 6.13, 22.472], [2.893, 6.125, 22.667], [2.567, 0.874, 24.478], [9.347, 0.895, 20.853], [6.67, 2.624, 24.056], [0.044, 6.31, 20.266], [8.144, 6.125, 22.668], [6.671, 9.623, 24.056], [9.294, 9.666, 18.658], [7.586, 0.995, 16.692], [4.393, 6.126, 18.706], [7.816, 7.873, 24.48], [5.376, 4.378, 24.428], [5.42, 2.628, 22.47], [3.208, 4.41, 18.895], [1.422, 9.622, 24.057], [9.234, 6.302, 18.8], [2.416, 4.199, 17.066], [1.421, 6.124, 24.058], [4.008, 7.875, 22.957], [0.51, 2.274, 15.326], [4.505, 2.653, 18.766], [1.421, 2.624, 24.056], [0.126, 0.878, 24.429], [1.868, 5.8, 19.493], [9.259, 4.375, 22.956], [9.258, 7.876, 22.956], [0.125, 7.879, 24.432], [0.171, 2.628, 22.472], [9.898, 4.152, 17.231], [2.222, 1.173, 17.404], [-0.11, 9.602, 20.308], [5.58, 6.231, 20.368], [2.894, 9.624, 22.668], [7.511, 2.7, 19.123], [8.311, 4.497, 18.454], [7.817, 0.873, 24.478], [6.815, 4.72, 20.171], [8.22, 0.887, 18.484], [2.549, 7.648, 17.06], [2.566, 7.872, 24.48], [2.893, 2.626, 22.667], [6.494, 7.95, 19.826], [8.143, 9.625, 22.668], [3.005, 1.044, 19.172], [2.567, 4.374, 24.481], [1.16, 8.162, 19.739], [9.257, 0.876, 22.954], [4.341, 0.979, 20.853], [5.814, 2.736, 20.285], [1.386, 11.066, 20.252], [4.006, 0.875, 22.955], [5.375, 0.879, 24.428], [0.172, 6.129, 22.473], [8.143, 2.626, 22.666], [5.375, 7.878, 24.431], [0.926, 2.756, 17.102], [0.172, 9.628, 22.472], [10.041, 1.936, 18.508], [6.593, 10.965, 19.689], [6.672, 6.124, 24.057], [5.422, 9.628, 22.473], [4.121, 7.809, 20.86], [9.842, 4.315, 20.62], [7.817, 4.374, 24.48], [0.179, 2.405, 20.361], [2.821, 3.518, 13.854], [4.933, 6.283, 15.667], [3.22, 2.38, 11.586], [7.007, 4.808, 17.127], [4.316, 4.35, 20.784], [1.316, 9.895, 15.327], [5.872, 2.674, 16.362], [3.852, 9.627, 18.96], [0.727, 6.173, 16.253], [6.838, 10.059, 13.97], [7.847, 7.95, 17.695], [8.934, 3.339, 14.892]]}, "run_times": ["melt and quench of 2 cells with the learned potential PET-MAD, 64 runs (156 atoms): 1,880 to 4,487 s each on 4 vCPUs (AMD EPYC, Intel Xeon).", "r²SCAN relaxation, 124 runs (156 atoms): 123 to 1,184 s each on 16 vCPUs (AMD EPYC, Intel Xeon).", "HSE06 single point, 4 runs (156 atoms): 455 to 1,571 s each on 16 vCPUs (AMD EPYC, Intel Xeon)."]}